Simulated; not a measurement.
{"what": "One H atom of 25 eV hits bare Mo(110), along the normal, as an ion from a plasma would", "aimed_at": "point 1 of an evenly scattered sequence", "series": "Other records change one of the energy, the projectile, the angle, the aim and the surface.", "method": "Born–Oppenheimer dynamics on r²SCAN forces from plane-wave PAW DFT in VASP, at a cutoff of 400 eV, with the PAW files Mo_sv_GW and H_GW, the Γ point, Gaussian smearing of 0.2 eV and no dipole correction. Our script moved the atoms by velocity Verlet, with a varying time step. The slab was relaxed in r²SCAN, to forces of 0.03 eV/Å, and starts at rest, with no thermal or zero-point motion. The H arrives as a neutral atom with 25 eV far from the surface, and stands for an ion that has been neutralised on its way in. It starts 1.1 Å beyond a bond's length, without spin, which the metal would soon quench, and at the speed that gives the total energy of the spin-polarised atom far away. The atoms at the slab's back are on weak springs, with friction and a mass of at least 16 daltons, so that they take up the shock as a deep solid would. Atoms over 5.4 Å to the side of the first contact have a weaker friction, which takes up what would have spread sideways, unless the projectile has touched them or they're off their sites. Spin-polarised states are tried as atoms come loose, but only for H and for those with two or more unpaired electrons when free, and not always for fast ones, which can be taken out from 1 Å beyond a bond's length. If a trial's state is lower, and the atom or group that gains the moment is loose, that gets the difference back as motion, having been pulled back by too high a state. Otherwise the difference is lost. Whatever comes clear of the slab is taken out of the cell, and its energy is corrected for the rest of its way by calculating it and the slab apart. The run ends 60 fs after the last atom had 1 eV or was on its way out, or at a limit of time or steps. It goes on for up to 510 fs after the hardest collision while a halogen, or a projectile heavier than He, is driven in and most of the energy is potential, since it may then rebound. If a bond has changed, an atom other than H is over 2 Å from its place, or the slab has gained or lost an atom, it's then relaxed with its back held, which is a sudden quench.", "surface": "The slab was cut from the bulk crystal, with 5 atomic layers. The lowest 2 are held at the bulk's places. For this impact it was repeated sideways, to 2.17 times the area. The cell is Mo₁₃₀, over 182 Å², and 8.8 Å thick. Here only 26 atoms count as its back, and the rest are free.", "known_errors": "This is one trajectory, and no yield or mean. The first collision changes smoothly with the aim and the energy, but what leaves and what damage stays can change wholly with a shift of a few tenths of an Å, as a real surface's vibrations would bring. The surface is undamaged, where one under a plasma is soon disordered. The electrons stay in their ground state, so an ion's neutralisation energy and any heating of the electrons are left out. Along the part of its path that lies no more than 1 Å outside the slab, Lindhard and Scharff's formula puts the projectile's loss to them at 10.9 eV (44% of its energy), which is only a rough guide for so slow an atom. For H on a metal the loss to the electrons may well be larger than the loss to the atoms that is calculated here: in simulations with electronic friction, H of 2.76 eV on W(110) gave the atoms only 3 to 16% of its mean loss (Martin-Barrios et al., Phys. Chem. Chem. Phys. 24, 20813 (2022)). The usual cells' sizes and frictions were tested with the learned potential NEP89 and a ZBL repulsion, on 780 impacts of Ar at 25 to 75 eV on 13 surfaces, against cells of about 800 to 1,500 atoms, which for the amorphous ones were wider but no deeper. The projectile's fate was the same in 97%, and the energy that it kept differed by a mean 0.4% of the impact's. Where either cell lost an atom off its top, both lost as many in about 70%. The counts of broken bonds differed by 28% of their mean. This sort of impact hasn't been checked against measurements.", "doubts": ["Some of these results are doubtful; see the notes after them."], "depths": "Depths count down from the host's top, which is the highest atom of its own elements in the slab at rest, outside any loose molecule, and are negative above that. Bonds are judged by distance.", "first_atoms_near_the_line_of_flight_in_r²SCAN": [{"atom": "Mo", "depth_Å": 0.0, "off_the_line_by_Å": 0.87, "bonded_to": "10 Mo", "its_shortest_bond_Å": 2.64, "Bader_charge_e": -0.06}, {"atom": "Mo", "depth_Å": 2.12, "off_the_line_by_Å": 0.84, "bonded_to": "14 Mo", "its_shortest_bond_Å": 2.64, "Bader_charge_e": 0.06}, {"atom": "Mo", "depth_Å": 4.37, "off_the_line_by_Å": 0.87, "bonded_to": "14 Mo", "its_shortest_bond_Å": 2.72, "Bader_charge_e": 0.02}, {"atom": "Mo", "depth_Å": 6.62, "off_the_line_by_Å": 0.84, "bonded_to": "14 Mo", "its_shortest_bond_Å": 2.64, "Bader_charge_e": 0.05}], "outcome_in_r²SCAN": "The H hasn't left by the end, when it's 10.3 Å beneath the host's top, with 23.6 eV of kinetic energy. Nothing leaves within 57 fs. An atom was still fast at the end, so the slab wasn't relaxed.", "the_trajectory_in_r²SCAN": {"fs": 57, "steps": 400, "the_projectile's_greatest_depth_Å": 10.28, "its_closest_approaches_Å": {"Mo": 0.81}, "greatest_kinetic_energy_of_one_of_the_slab's_atoms_eV": {"Mo": {"in_the_trajectory": 0.93, "from_a_head-on_collision_of_two_free_atoms": 1.03}}, "where_the_energy_is_at_the_end_eV": {"the_motion_of_all_that_left": 0.0, "the_motion_of_all_that_stayed": 24.82, "potential_energy": -0.17, "taken_up_by_friction": 0.07, "lost_by_the_total's_error": 0.26}, "some_steps": {"columns": ["fs", "the projectile's depth, Å", "its kinetic energy, eV", "its nearest atom, Å", "the slab's kinetic energy, eV", "the potential energy, eV"], "rows": [[0.1, -2.71, 25.67, "Mo 2.85", 0.0, -0.73], [1.0, -2.08, 26.79, "Mo 2.25", 0.0, -1.85], [1.9, -1.45, 27.34, "Mo 1.69", 0.0, -2.41], [2.8, -0.82, 23.51, "Mo 1.20", 0.0, 1.42], [3.8, -0.23, 20.03, "Mo 1.08", 0.07, 4.86], [4.7, 0.26, 25.9, "Mo 1.48", 0.14, -1.11], [5.6, 0.72, 25.87, "Mo 1.60", 0.15, -1.08], [6.5, 1.16, 25.29, "Mo 1.45", 0.16, -0.51], [17.6, 6.22, 2.34, "Mo 0.81", 0.7, 22.12], [30.5, 2.83, 15.86, "Mo 1.04", 1.64, 7.32], [43.9, 6.33, 18.31, "Mo 1.17", 1.71, 4.73], [56.0, 10.07, 23.84, "Mo 1.82", 1.22, -0.39]]}}, "the_hardest_collision": {"about": "The step with the greatest force on the projectile, before anything had left. Its potential energy counts from the slab at rest and the projectile far away, and is a single point in each method on r²SCAN's structures. ", "fs": 17.6, "depth_Å": 6.22, "nearest_atom": "Mo", "distance_Å": 0.81, "r²SCAN_force_eV_per_Å": 112.1, "the_projectile's_kinetic_energy_eV": 2.34, "potential_energy_eV": {"r²SCAN": 22.12, "r²SCAN+rVV10": 22.1, "PBEsol": 21.96, "RPBE": 22.35}, "the_methods'_spread": "0.39 eV, which is 2% of the impact's energy"}, "starting_structure": {"about": "36 atoms at and beneath the first contact, relaxed in r²SCAN. All places are in Cartesian Å, with x and y from the aim, and z from the host's top. The line of flight crosses x = y = 0 at z = 2.00.", "cell": [[8.532, -10.725, 0.0], [13.745, 4.022, 0.0], [0.0, 0.0, 22.8]], "atoms": ["Mo -0.59 -0.64 0.00", "Mo -0.11 2.04 0.00", "Mo 2.26 0.70 0.00", "Mo 1.78 -1.98 0.00", "Mo -2.95 0.70 0.00", "Mo -1.06 -3.32 0.00", "Mo -3.43 -1.98 0.00", "Mo -2.48 3.38 0.00", "Mo 2.73 3.38 0.00", "Mo 4.63 -0.64 0.00", "Mo 0.36 4.72 0.00", "Mo 1.31 -4.66 0.00", "Mo 4.15 -3.32 0.00", "Mo 5.10 2.04 0.00", "Mo -5.33 2.04 0.00", "Mo 0.84 0.03 -2.12", "Mo -1.53 1.37 -2.12", "Mo -2.01 -1.31 -2.12", "Mo 0.36 -2.65 -2.12", "Mo 1.31 2.71 -2.12", "Mo 3.21 -1.31 -2.12", "Mo 3.68 1.37 -2.12", "Mo -1.06 4.05 -2.12", "Mo -4.38 0.03 -2.12", "Mo -2.48 -3.99 -2.12", "Mo -3.90 2.71 -2.12", "Mo 2.73 -3.99 -2.12", "Mo -0.11 -5.33 -2.12", "Mo -0.59 -0.64 -4.37", "Mo -0.11 2.04 -4.37", "Mo 2.26 0.70 -4.37", "Mo 1.78 -1.98 -4.37", "Mo -2.96 0.70 -4.37", "Mo -1.06 -3.32 -4.37", "Mo -3.43 -1.98 -4.37", "Mo -2.48 3.38 -4.37"]}, "notes_on_the_results": {"doubts": ["The run reached its limit of steps at 57 fs, while an atom was still fast or loose or might rebound, so more might yet have happened."]}, "run_times": ["r²SCAN relaxation in VASP, 2 runs (130 atoms): 4,029 to 4,378 s each on 32 vCPUs (AMD EPYC).", "single points of a free atom or molecule in VASP, in several spin states (r²SCAN) (1 atoms): 30 s on 16 vCPUs (AMD EPYC).", "a leg of a r²SCAN trajectory in VASP, 7 runs (131 atoms): 2,848 to 12,296 s each on 32 vCPUs (AMD EPYC).", "single points in VASP (r²SCAN, r²SCAN+rVV10, PBEsol, RPBE), 2 runs (130 to 131 atoms): 2,034 to 2,795 s each on 32 vCPUs (AMD EPYC).", "single points of a free atom or molecule in VASP, in several spin states (r²SCAN, r²SCAN+rVV10, PBEsol, RPBE) (1 atoms): 65 s on 16 vCPUs (AMD EPYC).", "r²SCAN single point in VASP, with Bader's charges by critic2 (130 atoms): 1,314 s on 32 vCPUs (AMD EPYC)."]}